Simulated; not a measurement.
{"material": "amorphous La₆₀Al₂₁Hf₁₉ oxide", "family": "amorphous high-κ oxides", "design": {"base": "La", "second": "Al", "second_percent": 21, "third": "Hf", "third_percent": 19, "fourth": null, "fourth_percent": 0, "nitrogen": 0}, "nominal_atomic_percent": {"Al": 8.09, "Hf": 7.32, "La": 23.12, "O": 61.46}, "method": "One cell of this glass, which learned potentials quenched from the melt and DFT then relaxed. One cell's values scatter about the glass's. Springs kept the hot anions from pairing. So fast a quench leaves more disorder than a real glass has, and the composition may really crystallise or unmix. VASP then calculated the cells in r²SCAN+rVV10 at one k-point, without spin. A cell counts as relaxed if no force is over 0.15 eV/Å. A learned potential proposes how the ions follow a strain or a field, and directions in which it slides are pinned. That can leave one cell's modulus a fifth too high. The moduli are Voigt's averages, an upper bound. Neighbours are counted within 1.32 times the cation's usual distance to its three nearest anions, and their means are over the cations. The mean bond length averages each kind of bond's median. The formation energy is from the elements' crystals and molecules, whose runs had their own cutoff and k-meshes, with no correction. The electrons' responses are plain r²SCAN's. The spectrum is of independent electrons on a finer mesh, with the empty bands raised by HSE06's shift. Tauc's line is fitted where α is 30,000 to 200,000 per cm, and no gap is given where it ends well below the cells' lowest transitions. The index is at 633 nm, from ε∞ in a finite field, with that spectrum's dispersion.", "check_against_measurements": {"summary": "Against measurements on dense films and bulk glasses of oxides and oxynitrides, this method's mean error, and its root-mean-square error in a change, were: density 1% low and 5% (45 cases); Young's modulus 18% low and 21% (29 cases); index 1% high and 3% (34 cases); dielectric constant κ 3% low and 37% (76 cases); Tauc gap 13% low and 23% (31 cases, and 1 with no value). Over amorphous materials of all sorts, they were 1% high and 2% for 50 bond lengths, and 1% high and 13% for 53 coordination numbers. No formation energy or thermal conductivity was compared.", "properties": {"density": {"bar": "met", "least_change_taken_as_resolved": "12%"}, "Young's modulus": {"bar": "missed, with an error in a change of 21% (23% among films), against a bar of 11% and 64% for predicting no change", "least_change_taken_as_resolved": "26%"}, "refractive index": {"bar": "missed, with an error in a change of 4.1% among films, against a bar of 3.5% and 19% for predicting no change", "least_change_taken_as_resolved": "7%"}, "dielectric constant κ": {"bar": "missed, with an error in a change of 37% (45% among films), against a bar of 15% and 90% for predicting no change", "least_change_taken_as_resolved": "57%"}, "Tauc gap": {"bar": "missed, with an error in a change of 23%, against a bar of 9% and 39% for predicting no change", "least_change_taken_as_resolved": "26%"}, "mean bond length": {"bar": "missed, with an error in a change of 2.7% among films, against a bar of 2% and 22% for predicting no change", "least_change_taken_as_resolved": "4%"}, "mean coordination number": {"bar": "missed, with an error in a change of 13% (15% among films), against a bar of 10% and 69% for predicting no change", "least_change_taken_as_resolved": "17%"}}}, "known_limit": "In the comparison with measurements, five of nine films with much La or Zr had a calculated κ of 1.6 to 1.8 times the measured one, though two of LaLuO₃ had a third too little. So a rise in κ that comes from adding either may not be real.", "atoms_in_the_cell": {"Al": 8, "Hf": 7, "La": 24, "O": 62}, "density_g_per_cm3": 6.373, "youngs_modulus_gpa": 90.988, "mean_coordination": 6.205, "mean_bond_length_angstrom": 2.329, "formation_energy_ev_per_atom": -3.646, "static_dielectric_constant": 24.039, "refractive_index": 2.008, "tauc_gap_ev": 5.563, "bulk_modulus_gpa": 81.131, "shear_modulus_gpa": 34.647, "electronic_dielectric_constant": 3.92, "hse06_gap_between_levels_at_gamma_ev": 5.272, "failures": [], "structure_from_the_learned_potential": {"cubic_cell_side_angstrom": 11.482, "positions_angstrom": {"Al": [[1.857, 3.258, 1.501], [4.518, 9.76, 5.533], [2.993, 10.674, 10.432], [8.334, 1.943, 7.775], [0.593, 0.85, 8.725], [10.402, 6.558, 10.396], [7.318, 6.154, 10.731], [10.702, 7.902, 3.483]], "Hf": [[6.752, 5.446, 5.058], [9.99, 7.871, 6.97], [8.88, 5.077, 8.147], [2.746, 7.113, 5.816], [8.569, 8.282, 0.698], [0.109, 1.576, 2.83], [3.004, 2.291, 9.634]], "La": [[10.429, 2.647, 10.852], [10.3, 11.217, 5.53], [5.853, 9.821, 11.254], [7.405, 4.11, 1.973], [5.075, 4.288, 7.853], [1.013, 4.666, 7.907], [4.33, 1.226, 1.767], [2.171, 9.864, 3.383], [2.741, 7.301, 9.857], [1.271, 6.444, 1.693], [6.654, 1.87, 10.582], [7.659, 9.026, 4.419], [3.682, 4.196, 4.185], [2.309, 1.538, 5.662], [5.005, 0.137, 8.026], [10.479, 4.354, 4.813], [1.692, 9.69, 7.55], [4.985, 7.328, 2.527], [6.506, 1.449, 5.096], [8.361, 0.488, 1.973], [9.019, 10.527, 9.144], [4.302, 4.779, 11.431], [0.138, 10.071, 0.208], [6.167, 7.89, 7.968]], "O": [[4.895, 6.412, 9.158], [4.141, 8.327, 6.574], [6.025, 10.436, 6.065], [8.757, 1.775, 9.457], [9.032, 3.391, 7.047], [8.293, 11.176, 4.18], [0.882, 2.524, 9.128], [4.288, 0.623, 10.417], [8.944, 6.223, 0.057], [2.088, 2.237, 2.925], [3.573, 2.166, 7.625], [4.897, 3.132, 9.834], [5.453, 3.061, 1.003], [10.977, 0.194, 9.909], [0.588, 0.461, 7.024], [2.213, 0.268, 9.171], [8.873, 0.43, 7.105], [1.064, 3.598, 5.757], [0.118, 3.322, 1.543], [0.657, 6.353, 10.876], [8.345, 5.021, 4.044], [4.342, 1.634, 4.246], [5.705, 3.815, 5.574], [2.733, 10.686, 0.769], [9.245, 8.211, 2.562], [8.196, 8.633, 6.897], [3.327, 10.91, 6.201], [6.263, 5.825, 0.607], [10.322, 8.31, 11.06], [3.379, 7.16, 0.668], [8.488, 2.501, 0.623], [1.588, 7.111, 7.575], [6.25, 0.26, 0.955], [3.365, 5.252, 6.308], [5.574, 5.186, 3.307], [0.472, 8.662, 2.407], [2.972, 6.661, 3.855], [6.754, 8.675, 1.729], [10.804, 0.542, 1.387], [2.642, 2.538, 0.159], [7.172, 5.829, 7.046], [10.826, 9.537, 7.612], [10.178, 1.998, 4.066], [0.811, 0.132, 4.09], [10.134, 8.616, 5.0], [2.771, 4.663, 1.882], [9.546, 7.038, 8.818], [6.776, 10.932, 9.429], [4.154, 9.549, 9.497], [4.409, 9.469, 3.812], [2.776, 4.445, 9.355], [6.563, 1.974, 7.693], [1.644, 9.389, 10.067], [7.42, 4.856, 9.554], [7.104, 2.123, 3.119], [7.199, 7.924, 10.407], [6.172, 7.33, 4.805], [1.608, 8.76, 5.32], [10.382, 4.724, 9.514], [8.617, 10.229, 0.163], [11.238, 6.237, 3.546], [10.279, 5.832, 6.646]]}}, "structure_relaxed_by_dft": {"cubic_cell_side_angstrom": 11.47, "positions_angstrom": {"Al": [[1.864, 3.247, 1.511], [4.504, 9.739, 5.526], [2.996, 10.675, 10.43], [8.344, 1.943, 7.77], [0.577, 0.854, 8.722], [10.38, 6.539, 10.377], [7.297, 6.154, 10.703], [10.685, 7.893, 3.466]], "Hf": [[6.729, 5.436, 5.051], [10.018, 7.845, 6.951], [8.869, 5.073, 8.131], [2.706, 7.115, 5.806], [8.54, 8.271, 0.695], [0.117, 1.581, 2.83], [2.996, 2.29, 9.621]], "La": [[10.426, 2.652, 10.846], [10.306, 11.189, 5.532], [5.839, 9.819, 11.241], [7.401, 4.119, 1.963], [5.079, 4.303, 7.864], [1.025, 4.664, 7.886], [4.345, 1.246, 1.787], [2.178, 9.861, 3.324], [2.736, 7.298, 9.85], [1.259, 6.411, 1.688], [6.662, 1.88, 10.563], [7.655, 9.015, 4.434], [3.662, 4.2, 4.21], [2.304, 1.522, 5.652], [5.011, 0.133, 8.014], [10.459, 4.333, 4.801], [1.698, 9.693, 7.549], [4.969, 7.306, 2.522], [6.506, 1.446, 5.095], [8.358, 0.486, 1.976], [9.019, 10.456, 9.121], [4.299, 4.775, 11.421], [0.113, 10.045, 0.203], [6.163, 7.923, 7.951]], "O": [[4.912, 6.427, 9.164], [4.106, 8.314, 6.566], [6.022, 10.374, 6.082], [8.755, 1.818, 9.455], [9.021, 3.391, 7.024], [8.257, 11.174, 4.183], [0.87, 2.531, 9.109], [4.293, 0.625, 10.374], [8.925, 6.216, 0.055], [2.102, 2.225, 2.929], [3.561, 2.158, 7.616], [4.891, 3.127, 9.826], [5.466, 3.076, 0.993], [10.948, 0.195, 9.9], [0.6, 0.451, 7.023], [2.186, 0.278, 9.198], [8.892, 0.43, 7.109], [1.073, 3.6, 5.725], [0.125, 3.338, 1.573], [0.649, 6.355, 10.868], [8.324, 5.002, 4.049], [4.343, 1.586, 4.241], [5.684, 3.805, 5.575], [2.8, 10.687, 0.786], [9.231, 8.229, 2.553], [8.218, 8.619, 6.914], [3.342, 10.903, 6.214], [6.254, 5.848, 0.61], [10.287, 8.304, 11.011], [3.353, 7.163, 0.667], [8.492, 2.507, 0.638], [1.538, 7.119, 7.559], [6.246, 0.27, 0.938], [3.346, 5.263, 6.321], [5.564, 5.182, 3.312], [0.465, 8.642, 2.386], [2.954, 6.648, 3.85], [6.731, 8.668, 1.724], [10.808, 0.532, 1.394], [2.628, 2.521, 0.16], [7.167, 5.824, 7.04], [10.827, 9.52, 7.608], [10.169, 1.99, 4.064], [0.813, 0.126, 4.084], [10.125, 8.596, 4.991], [2.791, 4.647, 1.887], [9.535, 7.024, 8.797], [6.777, 10.861, 9.381], [4.142, 9.544, 9.473], [4.395, 9.462, 3.802], [2.781, 4.45, 9.355], [6.573, 1.965, 7.687], [1.654, 9.389, 10.08], [7.406, 4.837, 9.545], [7.076, 2.121, 3.108], [7.199, 7.927, 10.372], [6.157, 7.329, 4.816], [1.603, 8.773, 5.302], [10.371, 4.726, 9.511], [8.617, 10.221, 0.167], [11.206, 6.222, 3.526], [10.288, 5.801, 6.638]]}}, "run_times": ["melt and quench on the learned potential PET-MAD-S 1.6 (with VASP's single points, to correct its pressure), 6 runs (96 to 101 atoms): 5,032 to 9,600 s each on 4 vCPUs (AMD EPYC, Intel Xeon).", "r²SCAN+rVV10 relaxation in VASP, 6 runs (96 to 101 atoms): 751 to 2,439 s each on 16 vCPUs (AMD EPYC, Intel Xeon).", "r²SCAN response to a field in VASP, 4 runs (96 to 101 atoms): 2,713 to 3,928 s each on 16 vCPUs (AMD EPYC).", "r²SCAN+rVV10 force constants in VASP, 4 runs (96 to 101 atoms): 1,055 to 1,913 s each on 16 vCPUs (AMD EPYC, Intel Xeon).", "r²SCAN+rVV10 elastic constants in VASP, with no result: 2,189 s on 16 vCPUs (AMD EPYC).", "HSE06 levels in VASP, 4 runs (96 to 101 atoms): 355 to 635 s each on 16 vCPUs (AMD EPYC).", "r²SCAN optical spectrum in VASP, 4 runs (96 to 101 atoms): 1,140 to 1,448 s each on 16 vCPUs (AMD EPYC, Intel Xeon).", "r²SCAN+rVV10 elastic constants in VASP, 5 runs (96 to 101 atoms): 1,337 to 2,913 s each on 16 vCPUs (AMD EPYC, Intel Xeon)."]}